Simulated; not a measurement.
{"series": "Ir(CH2CHCH2)(CO)2* → Ir(CH2CHCH2)(CO)* + CO*, on the clean faces of conductors", "what_changes": "the face", "about": "These values are gathered from the members' own records, and the series may have further members that aren't given here. A pair of members is compared in the methods that have both. The methods disagree on it if two put it in opposite orders, each by more than any stated margin, and it's otherwise too close to tell if one is within that margin. Signs are counted likewise. A percentage is null where the mean size is within the margin. Agreement between methods doesn't show that they're right.", "quantities": [{"quantity": "the reaction's energy, in eV", "methods_and_checks": ["Plane-wave PAW DFT. rev-vdW-DF2 made the structures and vibrations, from starts that learned potentials proposed, and r²SCAN+rVV10, optB88-vdW and RPBE are single points on those structures. optB88-vdW is close kin to rev-vdW-DF2, so their agreement shows little, and RPBE has no dispersion, so it binds large fragments too weakly. A star marks what is adsorbed. Each fragment is alone in its cell on a clean face, where a film that grows is crowded and rough. Energies are electronic, with no zero-point energy unless they say so. Against 9 binding energies of H, O and small molecules on Ru, Rh and Ir, derived from measurements, the mean absolute error was 0.33 eV (29% of the mean size) in rev-vdW-DF2, 0.49 (43%) in r²SCAN+rVV10, 0.33 (29%) in optB88-vdW and 0.29 (25%) in RPBE. In rev-vdW-DF2, all of them were too strong. RPBE's error is mostly that of NH₃ and two alkanes, which it binds too weakly or not at all. In rev-vdW-DF2, 7 differences between them of over 0.2 eV (0.61 on average) were 25% off, and 100% had the right sign. So rev-vdW-DF2 missed our pass mark (0.2 eV and 25%, with differences under 50% off and 85% right in sign). Trends between faces are barely tested. No measured case had a halogen, a precursor or a large ligand, or was on Mo or a compound. In all 26 whole reactions that were checked against tabulated enthalpies (of metal halides, carbonyls and RuO₄), all four methods put the way from the gaseous precursor to the film too far uphill, by a mean 1.6 to 1.9 eV a molecule (47% to 57% of the mean size). Their spread doesn't show this error, and how it's shared among the steps is unknown."], "members": [{"member": "Ir(100)", "rev-vdW-DF2": -0.5, "r²SCAN+rVV10": -0.6, "optB88-vdW": -0.48, "RPBE": -0.51}, {"member": "Ir(111)", "rev-vdW-DF2": -0.3, "r²SCAN+rVV10": -0.33, "optB88-vdW": -0.31, "RPBE": -0.46}, {"member": "Ir(211)", "rev-vdW-DF2": -0.65, "r²SCAN+rVV10": -0.71, "optB88-vdW": -0.68, "RPBE": -0.87}, {"member": "IrAl(110)", "rev-vdW-DF2": -0.48, "r²SCAN+rVV10": -0.53, "optB88-vdW": -0.49, "RPBE": -0.58}, {"member": "IrSi(011)", "rev-vdW-DF2": -0.24, "r²SCAN+rVV10": -0.2, "optB88-vdW": -0.25, "RPBE": -0.3}], "agreement": {"margin": 0.05, "all methods but RPBE": {"on_each_member's_sign": {"agree": 5, "disagree": 0}, "on_each_pair's_order": {"agree": 9, "disagree": 0, "too_close_to_tell": 1}}, "all methods": {"on_each_member's_sign": {"agree": 5, "disagree": 0}, "on_each_pair's_order": {"agree": 8, "disagree": 1, "too_close_to_tell": 1}}, "r²SCAN+rVV10 against rev-vdW-DF2": {"on_each_member's_sign": {"agree": 5, "disagree": 0}, "on_each_pair's_order": {"agree": 9, "disagree": 0, "too_close_to_tell": 1}, "mean_difference": -0.04, "mean_absolute_difference_as_percent_of_the_mean_size": 12.9, "mean_absolute_difference_in_changes_between_members_as_percent_of_their_mean_size": 30.4}, "optB88-vdW against rev-vdW-DF2": {"on_each_member's_sign": {"agree": 5, "disagree": 0}, "on_each_pair's_order": {"agree": 9, "disagree": 0, "too_close_to_tell": 1}, "mean_difference": -0.008, "mean_absolute_difference_as_percent_of_the_mean_size": 3.7, "mean_absolute_difference_in_changes_between_members_as_percent_of_their_mean_size": 9.8}, "RPBE against rev-vdW-DF2": {"on_each_member's_sign": {"agree": 5, "disagree": 0}, "on_each_pair's_order": {"agree": 8, "disagree": 0, "too_close_to_tell": 2}, "mean_difference": -0.11, "mean_absolute_difference_as_percent_of_the_mean_size": 25.3, "mean_absolute_difference_in_changes_between_members_as_percent_of_their_mean_size": 51.0}}}, {"quantity": "the barrier, as the rise from the reactants to the highest of them, the top and the products, in eV", "methods_and_checks": ["Plane-wave PAW DFT. rev-vdW-DF2 made the structures and vibrations, from starts that learned potentials proposed, and r²SCAN+rVV10, optB88-vdW and RPBE are single points on those structures. optB88-vdW is close kin to rev-vdW-DF2, so their agreement shows little, and RPBE has no dispersion, so it binds large fragments too weakly. A star marks what is adsorbed. Each fragment is alone in its cell on a clean face, where a film that grows is crowded and rough. Energies are electronic, with no zero-point energy unless they say so. Against 15 barriers of small molecules on Ru, Rh, Ir and NiAl, derived from measurements (three are those of functionals that match molecular beams, one of them RPBE), the mean absolute error was 0.41 eV (46% of the mean size) in rev-vdW-DF2, 0.50 (55%) in r²SCAN+rVV10, 0.35 (39%) in optB88-vdW and 0.16 (18%) in RPBE. On average rev-vdW-DF2 put the 7 from the gas 0.56 eV (77%) too low, the 5 splittings on the surface 0.29 eV (31%) too low and the 3 recombinations 0.28 eV (22%) too high. In rev-vdW-DF2, 29 differences between them of over 0.2 eV (0.87 on average) were 58% off, and 86% had the right sign. So rev-vdW-DF2 missed our pass mark (0.2 eV and 25%, with differences under 50% off and 85% right in sign). RPBE met it. Trends between faces are barely tested. No measured case had a halogen, a precursor or a large ligand, or was on Mo or a silicide. In all 26 whole reactions that were checked against tabulated enthalpies (of metal halides, carbonyls and RuO₄), all four methods put the way from the gaseous precursor to the film too far uphill, by a mean 1.6 to 1.9 eV a molecule (47% to 57% of the mean size). Their spread doesn't show this error, and how it's shared among the steps is unknown."], "members": [{"member": "Ir(100)", "rev-vdW-DF2": 0.07, "r²SCAN+rVV10": 0.03, "optB88-vdW": 0.05, "RPBE": 0.06}, {"member": "Ir(111)", "rev-vdW-DF2": 0.28, "r²SCAN+rVV10": 0.27, "optB88-vdW": 0.24, "RPBE": 0.19}, {"member": "Ir(211)", "rev-vdW-DF2": 0.04, "r²SCAN+rVV10": 0.05, "optB88-vdW": 0.03, "RPBE": 0.03}, {"member": "IrAl(110)", "rev-vdW-DF2": 0.27, "r²SCAN+rVV10": 0.26, "optB88-vdW": 0.24, "RPBE": 0.2}, {"member": "IrSi(011)", "rev-vdW-DF2": 0.6, "r²SCAN+rVV10": 0.76, "optB88-vdW": 0.57, "RPBE": 0.49}], "agreement": {"margin": 0.05, "all methods but RPBE": {"on_each_member's_sign": {"agree": 3, "disagree": 0, "too_close_to_tell": 2}, "on_each_pair's_order": {"agree": 8, "disagree": 0, "too_close_to_tell": 2}}, "all methods": {"on_each_member's_sign": {"agree": 3, "disagree": 0, "too_close_to_tell": 2}, "on_each_pair's_order": {"agree": 8, "disagree": 0, "too_close_to_tell": 2}}, "r²SCAN+rVV10 against rev-vdW-DF2": {"on_each_member's_sign": {"agree": 3, "disagree": 0, "too_close_to_tell": 2}, "on_each_pair's_order": {"agree": 8, "disagree": 0, "too_close_to_tell": 2}, "mean_difference": 0.022, "mean_absolute_difference_as_percent_of_the_mean_size": 18.3, "mean_absolute_difference_in_changes_between_members_as_percent_of_their_mean_size": 31.6}, "optB88-vdW against rev-vdW-DF2": {"on_each_member's_sign": {"agree": 3, "disagree": 0, "too_close_to_tell": 2}, "on_each_pair's_order": {"agree": 8, "disagree": 0, "too_close_to_tell": 2}, "mean_difference": -0.026, "mean_absolute_difference_as_percent_of_the_mean_size": 10.3, "mean_absolute_difference_in_changes_between_members_as_percent_of_their_mean_size": 5.3}, "RPBE against rev-vdW-DF2": {"on_each_member's_sign": {"agree": 4, "disagree": 0, "too_close_to_tell": 1}, "on_each_pair's_order": {"agree": 8, "disagree": 0, "too_close_to_tell": 2}, "mean_difference": -0.058, "mean_absolute_difference_as_percent_of_the_mean_size": 23.0, "mean_absolute_difference_in_changes_between_members_as_percent_of_their_mean_size": 21.1}}}]}